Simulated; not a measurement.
{"formula": "RbKPaBr6", "space_group": "P-31c", "property": "effective masses", "method": {"name": "r²SCAN+rVV10 without spin–orbit coupling or phonons, as the bare bands' conductivity masses, averaged over each edge's carriers at 300 K", "program": "The DFT code and BoltzTraP2 26.3.1"}, "notes": ["A carrier's mass is the harmonic mean over directions.", "The distance to the next band is the least at one k-point, among the states within 0.1 eV of the edge.", "A density-of-states mass is that of one band with both spins which would hold as many carriers.", "Spin–orbit coupling splits a degenerate valence top, and can make the holes' density-of-states mass lighter.", "The moments are held in their order, which a real crystal may have lost at 300 K. Another order, even of nearly the same energy, can halve or double a heavy mass.", "Values are capped at 50 mₑ. A heavier mass is only rough, and the interpolation's noise can make it far too light.", "In reality an actinide's 5f bands are much changed by spin–orbit coupling and by correlation, which are left out, so the figures for any edge that is made of them are only a rough guide.", "Coordinates of k are in the reciprocal axes of the conventional cell.", "The remaining notes are on the crystal's structure and ground state.", "Few compounds of Pa have been made, so a missing competing phase is likelier than usual.", "A partly filled 5f shell has several states in r²SCAN, and a calculation can end in one that is up to 0.1 eV per atom above the lowest, with another gap and another ranking of the magnetic orders.", "r²SCAN puts the filled 5f levels of protactinium too high and the empty ones too low, so the real gap may be much wider than r²SCAN's, as it was by 1.5 to 2 eV in our tests of three dioxides.", "With spin–orbit coupling a gap in r²SCAN+rVV10 is usually too narrow, so it needn't be nearer the real one than the gap without.", "r²SCAN+rVV10 can choose the wrong magnetic order, or give one to a crystal that really has none."], "caution": "Some of these results are doubtful; see the notes after them.", "values": {"electron_mass_mₑ": "over 50", "electron_masses_by_direction_mₑ": {"in the ab plane": "over 50", "along c": "over 50"}, "electron_density_of_states_mass_mₑ": 24, "effective_density_of_conduction_states_at_300_K_per_cm3": 3e+21, "conduction_bottom_at": "near k = (0.22, 0.22, 0.41)", "distance_to_the_next_conduction_band_of_its_spin_eV": 0.0, "distance_to_the_conduction_bottom_of_the_other_spin_eV": 0.4, "hole_mass_mₑ": "over 50", "hole_masses_by_direction_mₑ": {"in the ab plane": "over 50", "along c": "over 50"}, "hole_density_of_states_mass_mₑ": 22, "effective_density_of_valence_states_at_300_K_per_cm3": 2.6e+21, "valence_top_at": "Γ", "distance_to_the_next_valence_band_of_its_spin_eV": 0.0, "distance_to_the_valence_top_of_the_other_spin_eV": 2.39}, "structure": {"cell": {"a": 8.044, "c": 13.056}, "sites": [["Rb", "2b", 0, 0, 0], ["K", "2c", "1/3", "2/3", 0.25], ["Pa", "2d", "2/3", "1/3", 0.25], ["Br", "12i", 0.0424, 0.3867, 0.6266]], "relaxed_in": "r²SCAN+rVV10", "starting_structure": "a calculated one from the Alexandria database"}, "ground_state": {"method": "r²SCAN+rVV10", "program": "dft", "energy_above_hull_meV_per_atom": 43, "magnetic_order": "ferromagnetic", "kind_of_order_is_decided_in_this_method": false}, "notes_on_the_results": {"notes": ["Electrons, whose edge lies at a point near k = (0.22, 0.22, 0.41): 110 mₑ in the ab plane and 69 along c, with a harmonic mean of 90. Their density-of-states mass, that of one band with both spins which would hold as many carriers as all their valleys do, is 24.3 mₑ. At the edge's own wavevector, the next band of its spin lies 0.02 eV higher. Among the states within 0.1 eV of the edge, that vertical distance falls to zero. The other spin's edge lies about 0.40 eV higher.", "The valence band comes within 0.02 eV of its top at a point near k = (0.22, 0.22, 0.41) too.", "Holes, whose edge lies at Γ: 25000 mₑ in the ab plane and over 100000 along c, with a harmonic mean of 35000. Their band comes within 0.02 eV of that edge at a point near k = (0.22, 0.22, 0.41), where the gap counts as direct. Their density-of-states mass, that of one band with both spins which would hold as many carriers as all their valleys do, is 22.0 mₑ. Two bands of one spin meet at the edge, to within 5 meV. The other spin's edge lies about 2.39 eV lower.", "The gap of these bands, 1.29 eV, is well under HSE06's, 3.41, so their edges may be other states than the real ones, or have other shapes.", "The interpolation failed our checks on a uniform k-mesh of 81 points, so these masses are from one of 320, with any finer points near the band edges.", "A check of the slopes at some points suggests that the interpolation makes the electrons about 11% too heavy.", "The remaining notes are on the crystal's structure and ground state.", "The ground state's moments on protactinium are the spins alone, without the orbital moments that spin–orbit coupling brings. The real moments on protactinium, and their order, may be quite different, or they may vanish.", "The magnetic order is undecided, since the lowest states are too close to rank with confidence. The spins lie 8.0 Å or more apart and hardly couple, so they would be paramagnetic at all but the lowest temperatures."], "on_the_method": {"known_error": "We have no test on magnets or on bands as narrow as its electrons' and holes', whose masses depend strongly on the functional, and whose real carriers often hop as small polarons."}}, "run_times": {"this_property": ["r²SCAN+rVV10 single point with band energies, 11 runs (18 atoms, 75 k-points, spin-polarised): from 14 s (bands at 1 k-point) to 2.4 min (bands at 320 k-points) on 16 vCPUs (Intel Xeon), summing to 12 min.", "BoltzTraP2, band interpolation and Boltzmann transport, 2 runs (18 atoms, 20 bands): 3 s (19 irreducible k-points) and 5 s (99 irreducible k-points) on 4 vCPUs (AMD EPYC).", "Together these used 3.3 vCPU-hours."]}}